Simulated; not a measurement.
{"step": "CHNH2* → CNH2* + H*", "face": "Al₃Ta(110)", "about": "Part of a network of reactions for the thermal atomic layer deposition of Al3Ta on itself. The slab was cut from the crystal at rev-vdW-DF2's lattice (a = 3.846, c = 8.550 Å), and is 8.1 Å thick, with its lowest 57% of atoms held and Al outermost. In rev-vdW-DF2 it had the lowest surface energy of 23 endings of 9 low-index faces that aren't polar, each in its smallest cell, at chemical potentials midway between those of the film's equilibria with its two neighbouring solids. In rev-vdW-DF2's tests of this slab with Cl, CO and an adatom, a finer k-mesh than the energies' moved an energy of adsorption by up to 0.01 eV (0.7%), a wider cell (where the site was the same) by 0.01 eV (0.6%), and more held layers by 0.04 eV (2.3%), where the percentages are of those energies' mean size.", "method": "Plane-wave PAW DFT in our DFT code. rev-vdW-DF2 made the structures and vibrations, from starts that learned potentials proposed, and r²SCAN+rVV10, optB88-vdW and RPBE are single points on those structures. optB88-vdW is close kin to rev-vdW-DF2, so their agreement shows little, and RPBE has no dispersion, so it binds large fragments too weakly. A star marks what is adsorbed. Each fragment is alone in its cell on a clean face, where a film that grows is crowded and rough. Energies are electronic, with no zero-point energy unless they say so. The slab is Al66Ta18, with its lowest 48 atoms held, in a cell of 1.40 nm² by 25 Å, with a dipole correction. Its k-mesh is 2×2 shifted for structures and 3×3 for energies, which are extrapolated from a Gaussian smearing of 0.2 eV. Each energy had a search for lower electronic states. rev-vdW-DF2's also tested for a magnet, and the other methods have spin only where it found one. Wavenumbers are with the slab held still, so by the reduced mass the stretch of a bond to one of its atoms is too low, by up to about half where that atom is much the lighter. Reactants and products are each at their lowest found, and apart, from runs that aren't among those timed here. Atoms count as bonded within 1.22 times the sum of their covalent radii plus 0.1 Å, and hollows of different stacking aren't told apart.", "search": "The learned potential PET-MAD began 18 scans and 40 guesses with the bonds half made, and refined the lowest, which it also tried at 24 other places. Another learned potential climbed from 32 copies of the lowest tops. DFT tried 3 of the lowest paths, and a lower one may exist. Moves between sites and conformers are taken to be faster than the step. One calculator jumped between all these structures, which is the likely cause of any warning on its trajectory's energy.", "known_errors": ["Against 15 barriers of small molecules on Ru, Rh, Ir and NiAl, derived from measurements (three are those of functionals that match molecular beams, one of them RPBE), the mean absolute error was 0.41 eV (46% of the mean size) in rev-vdW-DF2, 0.50 (55%) in r²SCAN+rVV10, 0.35 (39%) in optB88-vdW and 0.16 (18%) in RPBE. On average rev-vdW-DF2 put the 7 from the gas 0.56 eV (77%) too low, the 5 splittings on the surface 0.29 eV (31%) too low and the 3 recombinations 0.28 eV (22%) too high. In rev-vdW-DF2, 29 differences between them of over 0.2 eV (0.87 on average) were 58% off, and 86% had the right sign. So rev-vdW-DF2 missed our pass mark (0.2 eV and 25%, with differences under 50% off and 85% right in sign). RPBE met it. Trends between faces are barely tested. No measured case had a halogen, a precursor or a large ligand, or was on Mo or a silicide.", "A random 162 steps were searched again on PET-MAD alone, about three times as hard and from another seed. In rev-vdW-DF2 its top was over 0.1 eV lower (about 14% of a typical barrier) in 24, and that much higher in 11. Only 10 of the lower ones were converged saddles that lead to the products, and those were at most 0.5 eV lower.", "As a test of the program alone, VASP made r²SCAN+rVV10 single points on the same structures for 1099 steps of smaller fragments without spin. Its barriers differed from our DFT code's by a mean 0.004 eV (0.6% of their mean size), and by at most 0.03."], "outcome": "The top is a saddle that was converged on DFT's forces, with a negative curvature along its mode. DFT relaxations from its two sides gave the structures before and after it. Those could stop at 0.05 eV/Å, so either may be a shelf and no true minimum.", "top_above_the_reactants_eV": {"rev-vdW-DF2": 0.91, "r²SCAN+rVV10": 0.99, "optB88-vdW": 0.9, "RPBE": 0.78, "range": "0.21 eV, 23% of their mean size (0.09 eV without RPBE)"}, "reaction_energy_eV": {"rev-vdW-DF2": 0.79, "r²SCAN+rVV10": 0.87, "optB88-vdW": 0.78, "RPBE": 0.82, "range": "0.09 eV, 11% of their mean size (0.09 eV without RPBE)", "signs": "agree"}, "rates": {"about": "By transition-state theory, at kT/h over the highest in free energy of the top and the two sides, with no tunnelling, diffusion or count of equivalent paths. Where two fragments meet, a constant is per site, and is to be multiplied by both coverages. The adsorbate's atoms vibrate harmonically on a rigid slab, with imaginary modes and those under 50 cm⁻¹ raised to that, which understates the entropy of what is loosely bound.", "°C": [200, 300, 400], "forward": {"rev-vdW-DF2_zero_point_change_to_the_top_eV": -0.18, "rev-vdW-DF2_prefactor_over_the_top_at_300_°C_per_s": "1.9e+13", "log10_rate_constant_per_s": {"rev-vdW-DF2": [5.4, 6.8, 7.9], "r²SCAN+rVV10": [4.5, 6.1, 7.3], "optB88-vdW": [5.4, 6.9, 7.9], "RPBE": [5.9, 7.2, 8.2], "range": [1.4, 1.1, 0.9], "range_without_RPBE": [0.9, 0.8, 0.6]}}, "backward": {"rev-vdW-DF2_zero_point_change_to_the_top_eV": -0.03, "rev-vdW-DF2_prefactor_over_the_top_at_300_°C_per_s": "1.8e+13", "log10_rate_constant_per_s": {"rev-vdW-DF2": [12.2, 12.4, 12.6], "r²SCAN+rVV10": [12.2, 12.5, 12.6], "optB88-vdW": [12.1, 12.4, 12.6], "RPBE": [13.0, 13.1, 13.1], "range": [0.9, 0.7, 0.5], "range_without_RPBE": [0.1, 0.1, 0.0]}}}, "in_rev-vdW-DF2": {"apart": {"CHNH2*": "C to 2 Al and 1 Ta; N to 1 Al", "CNH2*": "C to 2 Al and 1 Ta; N to 1 Al", "H*": "H to 2 Al"}, "along_the_path": {"before": {"eV_against_the_top_on_the_structures_mesh": -0.04, "parting_C1–H2_Å": 1.25, "bonded": "C to 2 Al; H to 1 Ta"}, "top": {"eV_against_the_top_on_the_structures_mesh": 0.0, "parting_C1–H2_Å": 1.5, "bonded": "C to 2 Al; H to 1 Ta"}, "after": {"eV_against_the_top_on_the_structures_mesh": -0.27, "parting_C1–H2_Å": 2.33, "bonded": "C to 2 Al; H to 1 Ta"}}, "at_the_top": {"bonds_to_the_slab_Å": {"C1–Al(s)": [1.98, 1.98], "H2–Ta(s)": [1.92]}, "own_bonds_Å": {"C1–N3": 1.35, "N3–H4": 1.02, "N3–H5": 1.02}, "bader_charge_e": -1.36, "bader_charges_e": {"C1": -0.73, "H2": -0.27, "N3": -1.11, "H4": 0.37, "H5": 0.37}, "work_function_eV": {"clean": 4.01, "with_it": 3.6}, "d_band_centre_of_the_bonded_atoms_when_clean_eV": 0.47, "largest_move_of_a_slab_atom_Å": 0.2, "wavenumbers_cm-1": "200i 157 176 364 395 447 488 595 614 1144 1195 1409 1611 3382 3473", "structure_Å": "C1 0.00 0.00 1.36; H2 0.00 -1.28 0.59; N3 0.00 -0.30 2.68; H4 0.86 -0.55 3.16; H5 -0.85 -0.56 3.17; Al(s) -1.48 0.44 0.12; Al(s) 1.48 0.44 0.12; Ta(s) 0.00 -1.83 -1.25"}}, "notes": ["In RPBE the top lies below the reactants or the products, so the barrier is only the rise to the higher of those."], "run_times": ["a search for a fragment's poses with the learned potential PET-MAD (89 atoms): 221 s on 16 vCPUs (Intel Xeon).", "a search for a step's saddles with the learned potential PET-MAD (89 atoms): 630 s on 16 vCPUs (Intel Xeon).", "rev-vdW-DF2 search for a saddle and its ends in our DFT code, with the learned potential PET-MAD choosing the steps (89 atoms): 765 s on 16 vCPUs (AMD EPYC).", "rev-vdW-DF2 relaxation of a slab in our DFT code (84 atoms): 35 s on 16 vCPUs (AMD EPYC).", "rev-vdW-DF2 single point on a slab in our DFT code, with a search for lower electronic states, 3 runs (84 to 89 atoms): 18 to 240 s each on 16 vCPUs (AMD EPYC).", "r²SCAN+rVV10 single point on a slab in our DFT code, with a search for lower electronic states, 2 runs (84 to 89 atoms): 126 to 131 s each on 16 vCPUs (AMD EPYC).", "optB88-vdW single point on a slab in our DFT code, with a search for lower electronic states, 2 runs (84 to 89 atoms): 29 to 54 s each on 16 vCPUs (AMD EPYC).", "RPBE single point on a slab in our DFT code, with a search for lower electronic states, 2 runs (84 to 89 atoms): 28 to 46 s each on 16 vCPUs (AMD EPYC).", "searches for saddles and their ends with a learned potential, and not DFT (89 atoms): 7 s on one shared H100.", "rev-vdW-DF2 force constants of an adsorbate by finite differences in our DFT code (89 atoms): 445 s on 16 vCPUs (AMD EPYC)."]}